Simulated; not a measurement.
{"formula": "Ca3GeSe4", "space_group": "Pmm2", "property": "barrier to an ion's migration", "of": {"ion": "Ca", "charge": 2, "mechanism": "vacancy", "path": "the easiest that leads in all three directions"}, "method": {"name": "r²SCAN+rVV10 in a supercell, on paths from nudged elastic bands in the learned potential PET-MAD", "program": "The DFT code, with UPET 0.3.1 and ASE 3.30 for the paths", "known_error": "For doubly charged ions in crystals without moments we have compared only four barriers with measurements, which plain r²SCAN missed by 0.1 to 0.3 eV, three of them too low; the highest of those barriers is about 2.7 eV."}, "notes": ["The barrier is the least energy, above the lowest form of one isolated vacancy, at which the hops that were found join into one network in three directions. The energy to make the vacancy, its binding to other defects, and zero-point motion are left out.", "The supercell has 64 atoms and repeats every 11.7 Å, with the crystal's lattice held. The vacancy is made by removing Ca²⁺, against a uniform background charge, so no polaron goes with it.", "The potential's own figures come from structures that the learned potential PET-MAD relaxed and DFT didn't. The potential was trained on r²SCAN, and has no notion of charge.", "Within one search, any second potential only recalculates the energies, with no atom moved, and its figures aren't given here.", "An element's sites are numbered in the order in which the structure lists them.", "The search follows a limited number of forms and hops, and can miss a lower path.", "Fixed settings of the search for hops, unless a run says otherwise: BFGS relaxes the defect's forms to 0.015 eV/Å or for 150 steps, whichever comes first. Each hop is first relaxed halfway along, in up to 5 of the roomiest ways past the atoms in between. Only hops that may bear on a barrier, and a few more, get a band, by one of those ways. Another way gets one only if its middle lies below that band's top, so a lower way can be missed. A band starts with 5 to 9 images between its ends, and has springs of 1 eV/Å² and the improved tangent. FIRE moves it to 0.3 eV/Å or for 25 steps, and then, with its top image climbing and looser limits for the others, to 0.04 eV/Å or for 80 steps. A band that passes a resting place is split there. A top image that hasn't settled is then moved on its own, by BFGS. A hop is given up if its ends relax to other places, if over 0.12 eV/Å is left on its top image, or if an atom jumps over 2.2 Å between images. In a larger cell BFGS relaxes each form and saddle to 0.01 eV/Å or for 110 steps, with a saddle kept from moving along its unstable mode, or along its band if none is found. It counts as lost there if its fastest atom's distance to one of its 4 nearest neighbours changes by over 0.3 Å. Any band still running 120 minutes into the search is stopped, and so is any relaxation at 180 minutes.", "Fixed settings of the denser bands in PET-MAD: up to 12 hops that still have no saddle, and may decide the easiest path or the barrier that was asked for, get such bands from two starts, and keep the lower. Those have 7 to 35 images between their ends, whatever number the run has set, and springs of 5 eV/Å². FIRE moves them whole for up to 250 steps, and only then do their top images climb, by BFGS. They are given up 220 minutes into the search, and in this potential the search's other two limits on time are 180 minutes longer than usual.", "Fixed settings of DFT's correction of a hop: it takes up to 10 quasi-Newton steps, which start from the potential's force constants and move no atom over 0.2 Å. They end once the next is predicted to change the energy by under 0.02 eV, or 0.06 after the last that is allowed, and that change is added. A saddle whose first forces reach 0.15 eV/Å (rms) is also tested by a step off it, if any step is left.", "The remaining notes are on the crystal's structure and ground state.", "The gap in r²SCAN+rVV10 is typically 20 to 30% too narrow, by our tests."], "caution": "Some of these results are doubtful; see the notes after them.", "values": {"barrier_in_all_three_directions_by_its_own_sites_alone_eV": 3.57, "hops_calculated_in_DFT": [{"between": "Ca2 and Ca2", "length_Å": 5.83, "direction": "along b", "saddle_above_the_lowest_form_eV": 3.57}], "energy_above_the_lowest_form_eV": {"Ca2": 0.0, "Ca1": 0.11}, "neighbours_of_the_moving_ion": {"at_the_limiting_saddle": "2 Se at 2.65 to 2.76 Å and 2 Ge at 2.78 Å", "nearest_other_atom_there": "Se at 3.45 Å", "nearest_Se_there_had_they_not_moved": "2.04 to 2.14 Å", "nearest_Se_when_it_is_on_its_lattice_site": "6 at 2.92 to 2.96 Å"}, "by_the_learned_potential_alone": {"barrier_in_all_three_directions_by_its_own_sites_alone_without_size_correction_eV": null, "energies_along_the_limiting_hop_without_size_correction_eV": [0.15, 0.43, 1.87, 2.55, 3.1, 3.65, 3.09, 2.32, 1.68, 0.4, 0.13], "limiting_hop_bows_by_Å": 1.7}}, "structure": {"cell": {"a": 4.109, "b": 11.747, "c": 4.18}, "sites": [["Ca", "1a", 0, 0, 0], ["Ca", "2h", 0.5, 0.2519, 0.4945], ["Ge", "1b", 0, 0.5, 0.0365], ["Se", "1c", 0.5, 0, 0.4998], ["Se", "1d", 0.5, 0.5, 0.4382], ["Se", "2g", 0, 0.2538, 0.9961]], "relaxed_in": "r²SCAN+rVV10", "starting_structure": "a calculated one from the Open Quantum Materials Database"}, "ground_state": {"method": "r²SCAN+rVV10", "program": "dft", "energy_above_hull_meV_per_atom": 36, "magnetic_order": "none"}, "notes_on_the_results": {"notes": ["Only hops between Ca's own sites were tried, and the limiting one is 5.83 Å long, while Ge has like sites 4.05 Å from them. A path by way of those is probably lower, so this needn't be Ca's real barrier. In three zinc-blende alloys, an ion's barrier by such long hops was 1.7 to 2.3 times that by short ones, at a composition where it had most of the sites.", "As the potential relaxes it in this supercell, without DFT, the vacancy is lowest at Ca1. It is 0.15 eV higher at Ca2.", "The potential's figures are counted from its own lowest form, which it puts 0.15 eV below the one that is lowest in r²SCAN+rVV10.", "The path passes a resting place that DFT didn't calculate, and that the potential, on a structure that it alone relaxed, puts within 0.04 eV of the lowest form. If DFT had it lower than that form, the barrier would be higher by the difference. The path also needs 2 other kinds of hop, with lower saddles, which this calculation left to the potential. The search tries no hop longer than 6.3 Å, and the 3.57 eV hop is nearly that long, so it may have missed a lower path.", "The barrier isn't corrected for the strain between the defect and its periodic copies, which is often worth 0.1 eV. The potential's correction, from a cell of 256 atoms (20.2 Å), wasn't applied, since the potential misses r²SCAN+rVV10's energy for a form or saddle here by over 0.2 eV. With the larger cell's energies, the potential's own barrier would go from 3.65 to 3.51 eV. No elastic band was run there, and its forms and saddles were only relaxed again, so one of them may have turned into another. By a sum over point charges, the charge's interaction with its copies makes the barrier too high by about 1.8 eV divided by the static permittivity, which wasn't calculated.", "On the potential's vacancy and saddle, r²SCAN+rVV10 found forces of 0.13 eV/Å (rms). Relaxing them in r²SCAN+rVV10 moved atoms by up to 0.20 Å. That took 1 step for the vacancy and 1 step for the saddle.", "Of 10 candidate hops, the potential has a finished band for 9. The search dropped 1 of the 10 beforehand, for lying over about 5 eV halfway or for sliding to another resting place. With no correction for the cell's size, it has the limiting hop's top at 3.65 eV. The lowest hops that this calculation left to the potential are one from Ca2 to Ca2, of 4.18 Å along c, with its top at 1.36 eV; one from Ca2 to Ca2, of 4.11 Å along a, at 1.70 eV; one from Ca2 to Ca1, of 4.15 Å along ⟨212⟩, at 1.87 eV.", "The easiest path, which crosses the crystal along c, takes 1.29 eV, by a calculation that rests partly on structures which only the potential relaxed.", "The potential's own barrier has no value, since the vacancy's forms shift against each other by 0.35 eV between supercells of 64 and 256 atoms. Taken as they stand, its energies give 3.65 eV in this supercell. The potential's own barrier is rough, as any over 3 eV is, since a potential learns few cells that are so squeezed.", "The remaining notes are on the crystal's structure and ground state.", "The crystal's relaxation began in space group Pm with 8 atoms in the primitive cell, and ended within 0.03 Å of the higher symmetry of space group Pmm2."]}, "run_times": {"this_property": ["The learned potential PET-MAD, relaxations and nudged elastic bands for a vacancy's hops, then single points of the smaller cell in PET-OMat (63 atoms, at least 9 paths, minima and saddles relaxed again with 255 atoms): 13 min on 16 vCPUs (AMD EPYC).", "The learned potential PET-MAD, finite-difference Hessian to precondition DFT's steps, 3 runs (63 atoms): 44 to 82 s each on 4 vCPUs (AMD EPYC), summing to 2.9 min.", "r²SCAN+rVV10 single point, 7 runs (63 atoms, 1 k-point, charged cell): 38 to 61 s each on 4 vCPUs, summing to 5.1 min.", "Together these used 3.9 vCPU-hours."]}}